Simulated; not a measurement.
{"formula": "V3Ni", "space_group": "Pm-3n", "property": "electric field gradients and quadrupole couplings", "method": {"name": "r²SCAN", "program": "our DFT code", "known_error": "In our tests on 74 crystals, none a known magnet or with a U, 83 quadrupole couplings lay typically 10% from the measured ones, but small ones can be far off, and in four salts with nearly degenerate d orbitals Fe's Mössbauer splittings were mostly 1.6 to 3 times too large."}, "notes": ["The gradients are for atoms at rest. Vzz is the tensor's principal value of largest size. A coupling is the size of eQVzz/h, for the isotope's tabulated quadrupole moment Q (Stone, IAEA, INDC(NDS)-0833, 2021).", "The gradient at Ni is less sure than the known error says. In our repeats of gradients over 0.3 × 10²¹ V/m² that passed our other checks, our DFT code's and VASP's sizes differed by over a quarter at 17 of 48 sites of Ni and 12 of 44 of Ir, against 4% of all others."], "caution": "Some of these results are doubtful; see the notes after them.", "structure": {"cell": {"a": 4.641}, "sites": [["V", "6c", 0.25, 0, 0.5], ["Ni", "2a", 0, 0, 0]], "relaxed_in": "r²SCAN", "starting_structure": "a calculated one from the Materials Project"}, "values": {"sites": {"V": {"Vzz_1e21_V_per_m2": 3.38, "asymmetry": 0.01, "Vzz_axis": "along ⟨100⟩ (towards a neighbouring V)", "isotope": "51V", "quadrupole_coupling_size_MHz": 4.25, "highest_NQR_line_MHz": 0.91}, "Ni": {"Vzz_1e21_V_per_m2": 0.17, "asymmetry": 0.83, "isotope": "61Ni", "quadrupole_coupling_size_MHz": 0.68, "highest_NQR_line_MHz": 0.377}}}, "ground_state": {"method": "r²SCAN", "program": "our DFT code", "energy_above_hull_meV_per_atom": 0, "magnetic_order": "antiferromagnetic"}, "notes_on_the_results": {"notes": ["By Löwdin's projections, V's d orbitals hold 4.04 electrons, and dxy + dx²−y² − (dxz + dyz)/2 − dz² is −0.36, with z along the axis of Vzz. These counts move charge from anions to cations, so they compare only between sites with like neighbours, and to about 0.03 electron. A positive imbalance makes Vzz more positive, but uneven p orbitals, which aren't counted, often outweigh it.", "At Ni, a coarser mesh of k-points may change the gradient by up to a quarter, or by 0.04 × 10²¹ V/m² where it is small.", "The gradients are those of the magnetic state, whose order, uneven filling of the orbitals or slight distortion can give a site a gradient or an asymmetry that the structure's symmetry forbids. Where it makes a site's atoms differ, the largest is given. Vzz runs from +3.15 to +3.38 at V. An NQR line leaves out the hyperfine field of that order, which would split it.", "Where the asymmetry is near 1, Vzz's sign and axis say little.", "The remaining notes are on the crystal's structure and ground state.", "DFT often gives a metal weak moments that the real one lacks, so this one's may not be real."]}, "run_times": {"this_property": ["Our DFT code, r²SCAN single point with electric field gradients, 2 runs (8 atoms, spin-polarised): 59 s (1,764 k-points) and 1.9 min (3,888 k-points) on 16 vCPUs (AMD EPYC).", "Our DFT code, r²SCAN single point (8 atoms, 864 k-points, spin-polarised): 55 s on 16 vCPUs (AMD EPYC).", "Together these used 61 vCPU-minutes."]}}